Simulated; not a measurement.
{"formula": "Ni2GeO4", "space_group": "Fd-3m", "property": "phonon spectrum", "method": {"name": "harmonic phonons by finite displacements in r²SCAN+U", "program": "The DFT code for the forces and phonopy 4.13 for the interpolation, with our own scripts for the force constants and sums", "known_error": "In our tests of r²SCAN on magnetic insulators, mostly with a U, the highest optical frequency at Γ, without any longitudinal shift, was typically 1% from the measured one and at worst 35% (17 crystals), and the entropy, which lacks the spins' part, up to 22% too low (4)."}, "notes": ["The force constants are from frozen waves at 4 distinct wavevectors, on a superlattice that is at least 11 Å across.", "Its magnetic state has less symmetry than its space group, as has any distortion that comes with it, which can split modes, and where it makes two kinds of one named point, the softer is listed.", "The LO–TO splitting is from Born charges and ε∞ found by perturbation theory with PBEsol+U, on the crystal as relaxed in PBEsol+U, so the longitudinal modes and the highest frequency are less sure than the rest.", "The sums over the modes are given whether or not the crystal survives to each temperature, and leave out anharmonicity, thermal expansion and the spins' part.", "An instability between the calculated wavevectors could be missed, as could a weak one to a uniform strain.", "The Debye temperature is that of a Debye spectrum with the same mean frequency, and can lie far from the usual one, which rests on the sound waves.", "The dispersion's lines are in the reciprocal axes of the conventional cell, and run from Γ up to the wave that doubles the primitive cell. A point with * is interpolated, which is least sure for the lowest branches, and can make a real mode imaginary. At ζ = 0 the longitudinal modes have their shift for that direction. The moments make some equivalent directions unlike. Each line is only one of those, and its indices don't say which.", "The remaining notes are on the crystal's structure and ground state.", "In our tests on oxides of divalent Mn or Ni, the gap in r²SCAN with a U was mostly too narrow, by up to 1.8 eV.", "r²SCAN+U can choose the wrong magnetic order, or give one to a crystal that really has none."], "caution": "The crystal's structure or ground state is in some doubt; see the notes after the results.", "structure": {"origin_choice": 2, "cell": {"a": 8.239}, "sites": [["Ni", "16c", 0, 0, 0], ["Ge", "8b", 0.375, 0.375, 0.375], ["O", "32e", 0.2503, 0.2503, 0.2503]], "relaxed_in": "r²SCAN+U (U = 2.4 eV on Ni)", "starting_structure": "a calculated one from the Materials Project"}, "values": {"has_imaginary_modes": false, "highest_frequency_cm-1": 770, "optical_frequencies_at_gamma_cm-1": [167, 168, 168, 193, 193, 196, 209, 209, 209, 232, 233, 326, 326, 327, 330, 330, 330, 330, 344, 344, 411, 411, 412, 421, 422, 422, 491, 491, 505, 505, 505, 656, 656, 657, 665, 665, 666, 730, 756], "frequencies_at_zone_boundary_cm-1": {"L": [120, 120, 125, 125, 161, 179, 180, 191, 210, 211, 227, 240, 245, 268, 268, 296, 296, 323, 364, 364, 369, 381, 392, 392, 402, 403, 412, 412, 482, 482, 497, 502, 502, 511, 656, 656, 664, 665, 692, 715, 745, 770], "X": [137, 138, 149, 149, 184, 184, 197, 198, 207, 208, 221, 222, 251, 251, 279, 280, 298, 298, 340, 341, 403, 403, 406, 407, 411, 412, 442, 443, 453, 453, 488, 489, 508, 508, 653, 653, 666, 666, 724, 724, 741, 742]}, "dispersion_cm-1": {"(ζ, 0, 0)": {"ζ = 0": [0, 0, 0, 167, 168, 168, 193, 196, 196, 209, 209, 209, 232, 233, 326, 327, 330, 330, 330, 331, 339, 344, 344, 411, 411, 412, 421, 422, 485, 491, 491, 505, 505, 505, 656, 657, 665, 665, 666, 730, 755, 756], "ζ = 1/2*": [80, 80, 142, 166, 166, 174, 183, 192, 194, 207, 210, 210, 226, 267, 308, 313, 314, 318, 335, 342, 367, 367, 378, 409, 409, 413, 414, 425, 480, 487, 488, 490, 509, 510, 655, 655, 666, 666, 688, 728, 740, 762], "ζ = 1": [137, 138, 149, 149, 184, 184, 197, 198, 207, 208, 221, 222, 251, 251, 279, 280, 298, 298, 340, 341, 403, 403, 406, 407, 411, 412, 442, 443, 453, 453, 488, 489, 508, 508, 653, 653, 666, 666, 724, 724, 741, 742]}, "(ζ, ζ, 0)": {"ζ = 0": [0, 0, 0, 167, 168, 168, 193, 196, 196, 209, 209, 209, 232, 233, 326, 327, 330, 330, 330, 331, 339, 344, 344, 411, 411, 412, 421, 422, 485, 491, 491, 505, 505, 505, 656, 657, 665, 665, 666, 730, 755, 756], "ζ = 1/2*": [106, 114, 148, 163, 174, 175, 186, 189, 192, 194, 200, 237, 253, 281, 286, 289, 289, 320, 358, 363, 365, 375, 388, 393, 406, 407, 414, 437, 473, 483, 496, 498, 500, 512, 654, 656, 660, 666, 699, 726, 738, 764], "ζ = 1": [137, 137, 149, 149, 184, 184, 196, 198, 206, 208, 221, 221, 251, 252, 281, 282, 297, 297, 340, 341, 403, 403, 405, 405, 412, 412, 442, 443, 453, 453, 487, 489, 509, 509, 653, 653, 665, 665, 724, 725, 741, 741]}, "(ζ, ζ, ζ)": {"ζ = 0": [0, 0, 0, 167, 168, 168, 193, 194, 197, 209, 209, 209, 232, 233, 326, 326, 330, 330, 330, 331, 339, 344, 344, 411, 411, 412, 421, 422, 485, 491, 491, 505, 505, 505, 656, 657, 665, 665, 666, 730, 755, 756], "ζ = 1/4*": [66, 66, 128, 163, 163, 164, 187, 188, 196, 197, 200, 219, 255, 255, 309, 311, 312, 330, 344, 351, 352, 359, 360, 402, 412, 412, 418, 418, 486, 486, 490, 504, 505, 509, 656, 656, 665, 666, 675, 726, 746, 766], "ζ = 1/2": [120, 120, 125, 125, 161, 179, 180, 191, 210, 211, 227, 240, 245, 268, 268, 296, 296, 323, 364, 364, 369, 381, 392, 392, 402, 403, 412, 412, 482, 482, 497, 502, 502, 511, 656, 656, 664, 665, 692, 715, 745, 770]}}, "density_of_states": {"bin_width_cm-1": 40, "percent_of_modes": [0, 1, 2, 5, 13, 7, 6, 7, 5, 8, 10, 4, 11, 0, 0, 0, 10, 2, 6, 1]}, "mean_frequency_cm-1": 386, "mean_frequency_by_element_cm-1": {"Ni": 237, "Ge": 295, "O": 484}, "debye_temperature_of_the_mean_frequency_K": 741, "widest_gap_cm-1": 140, "branch_groups": [{"branches": 34, "range_cm-1": [0, 513], "kinetic_energy_percent": {"O": 50, "Ni": 35, "Ge": 15}}, {"branches": 8, "range_cm-1": [653, 770], "kinetic_energy_percent": {"O": 89, "Ge": 11}}], "zero_point_energy_meV_per_atom": 71.8, "vibrational_free_energy_meV_per_atom": {"50 K": 72, "100 K": 71, "200 K": 64, "298 K": 51, "600 K": -26, "1000 K": -182}, "vibrational_entropy_J_per_K_mol_atoms": {"50 K": 0.5, "100 K": 3.0, "200 K": 9.9, "298 K": 16.5, "600 K": 31.2, "1000 K": 43.3}, "isochoric_heat_capacity_J_per_K_mol_atoms": {"50 K": 1.5, "100 K": 6.3, "200 K": 14.2, "298 K": 18.5, "600 K": 22.9, "1000 K": 24.2}, "isochoric_specific_heat_at_298_K_J_per_g_K": 0.509, "mean_on_site_force_constant_N_per_m": {"Ni": 224, "Ge": 513, "O": 245}, "rms_displacement_along_one_axis_at_298_K_Å": {"Ni": 0.062, "Ge": 0.055, "O": 0.068}, "rms_displacement_along_one_axis_at_0_K_Å": {"Ni": 0.038, "Ge": 0.033, "O": 0.051}}, "ground_state": {"method": "r²SCAN+U", "program": "dft", "energy_above_hull_meV_per_atom": 0, "magnetic_order": "antiferromagnetic"}, "notes_on_the_results": {"notes": ["The optical frequencies at Γ are without the shift of the longitudinal modes, which takes none above the highest.", "The zone's boundary is listed only where a wave doubles the cell. The softest mode there has 62% of its kinetic energy on Ni, 23% on O and 15% on Ge, and moves the atoms mostly across the wavevector. Ni moves furthest.", "The forces are those of its calculated antiferromagnetic order at 0 K.", "The remaining notes are on the crystal's structure and ground state.", "Learned potentials relaxed some other structures of this formula and put them higher, and DFT didn't calculate them, so one may still be lower."]}, "run_times": {"this_property": ["r²SCAN+U single point (28 atoms, 64 k-points, spin-polarised): 76 s on 4 vCPUs (AMD EPYC).", "r²SCAN+U single point, 59 runs (spin-polarised): from 53 s (28 atoms, 64 k-points) to 6.9 min (56 atoms, 32 k-points) on 16 vCPUs, summing to 2.9 h.", "PBEsol+U single point, 2 runs (28 atoms, spin-polarised): 54 s (36 k-points) and 3.0 min (150 k-points) on 4 vCPUs (AMD EPYC).", "PBEsol+U relaxation (28 atoms, 36 k-points, spin-polarised, 4 steps): 49 s on 16 vCPUs (AMD EPYC).", "PBEsol+U single point with band energies, 2 runs (28 atoms, 150 k-points, spin-polarised): 53 s (bands at 6 k-points) and 1.9 min (bands at 64 k-points) on 16 vCPUs.", "PBEsol+U DFPT permittivity and Born charges with their ground state (28 atoms, 64 k-points, 240-point k-mesh for the field's response in a reduced basis, spin-polarised): 14 min on 32 vCPUs (Intel Xeon).", "phonopy, phonon spectrum and thermal properties from given force constants (14 atoms): 5 s on 4 vCPUs (AMD EPYC).", "phonopy, phonon density of states from given force constants (14 atoms): 3 s on 4 vCPUs (AMD EPYC).", "phonopy, phonon dispersion from given force constants (14 atoms): 2 s on 4 vCPUs (AMD EPYC).", "Together these used 56 vCPU-hours."]}}